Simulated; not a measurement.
{"formula": "CsPu2Br6", "space_group": "C2/m", "property": "refractive index and optical absorption", "method": {"name": "r²SCAN+rVV10 by independent particles, moved to HSE06's gap, without excitons, local fields, phonons or spin–orbit coupling", "program": "dft", "known_error": "We have no test on magnets, and in our tests on 54 other crystals with direct gaps over 1.2 eV, it missed the refractive index measured below the gap by 3% on average."}, "notes": ["Spin–orbit coupling, which is left out, splits a partly filled f shell, and may change the gap and this spectrum markedly.", "The onsets share the error of HSE06's gap. We have no test on such magnets, and in our tests on four magnetic dioxides of actinides HSE06 missed the measured gap by 0.3 eV on average.", "Coordinates of k are in the reciprocal axes of the conventional cell.", "The remaining notes are on the crystal's structure and ground state.", "A partly filled 5f shell has several states in r²SCAN, and a calculation can end in one that is up to 0.1 eV per atom above the lowest, with another gap and another ranking of the magnetic orders. An order of the 5f electrons can distort a crystal far more here than it really does: in our tests it strained a cubic one by 3.5%. In our tests, r²SCAN put plutonium's dihalides, Pu₂Cl₅ and Pu₂Br₅ 50 to 150 meV per atom below mixtures of the metal and the trihalide. That is doubtful, since a study of the phase diagram of Pu and PuCl₃ found no lower chloride (Los Alamos report LADC-5728).", "r²SCAN puts the filled 5f levels of plutonium too high and the empty ones too low, so the real gap may be much wider than r²SCAN's, as it was by 1.5 to 2 eV in our tests of three dioxides.", "r²SCAN+rVV10 can choose the wrong magnetic order, or give one to a crystal that really has none."], "caution": "Some of these results are doubtful; see the notes after them.", "values": {"refractive_index_at_long_wavelengths": 2.31, "electronic_permittivity": 5.71, "refractive_index_at_589_nm": 1.83, "refractive_index_at_589_nm_by_polarisation": {"along b": 1.72, "at 25° from a": 1.86, "at 26° from c": 1.92}, "birefringence_at_long_wavelengths": 1.362, "birefringence_at_589_nm": 0.203, "abbe_number": null, "onset_of_direct_absorption_at_1_per_μm_eV": 0.57, "onset_above_band_gap_eV": 0.01, "onset_of_direct_absorption_at_10_per_μm_eV": 0.59, "direct_absorption_at_589_nm_per_μm": 0.61, "efficiency_of_an_ideal_solar_cell_0.5_μm_thick_by_direct_absorption_percent": 11.8}, "structure": {"cell": {"a": 7.877, "b": 12.914, "c": 7.338, "beta": 91.36}, "sites": [["Cs", "2a", 0, 0, 0], ["Pu", "4h", 0, 0.3319, 0.5], ["Br", "4i", 0.384, 0, 0.2609], ["Br", "8j", 0.207, 0.1928, 0.736]], "relaxed_in": "r²SCAN+rVV10", "starting_structure": "a guess, made by putting other elements into another crystal's structure, and relaxing or resizing it with learned potentials"}, "ground_state": {"method": "r²SCAN+rVV10", "program": "dft", "energy_above_hull_meV_per_atom": 30, "magnetic_order": "ferromagnetic", "kind_of_order_is_decided_in_this_method": false}, "notes_on_the_results": {"notes": ["Every transition is moved up by 0.32 eV, which makes the least direct gap 0.57 eV, as in HSE06. That is also its band gap, to within 0.02 eV.", "The transition across r²SCAN+rVV10's least direct gap, at the zone-boundary point k = (0, 1, 0), is weak: its Kane energy 2|p|²/m is 0.04 eV, as a mean over polarisations. No transition at that point up to 3.0 eV higher has a mean Kane energy of 1 eV. But absorption is strong just above that gap, so the transition across the least direct gap doesn't describe the edge.", "Some polarisation reaches 1 per μm at 0.57 eV, but from 2.10 to 2.38 eV none does, and only at 2.44 eV do they all. The first polarisation lies along b and the last at 30° from c, 90° apart. In between, the strongest absorption falls back to 0.43 per μm, at 2.28 eV.", "Up to 8 eV, the mean ε₂, smoothed by 0.1 eV, has 5 peaks, of which the lowest in energy and the most prominent are 8.1 at 0.6 eV, 1.1 at 3.1 eV, 3.9 at 6.9 eV and 4.3 at 8.0 eV.", "Light of 589 nm lies above the direct gap, so the index there is the real part of a complex one, which we haven't tested and which can change fast with the wavelength. The mean index rises by 0.1176 from 656 to 486 nm, for an Abbe number of 7.1, which doesn't count, since the crystal absorbs at or near those wavelengths.", "The mean indices, the absorption, its onsets and the efficiency are from n and k averaged over the three principal polarisations, whose permittivities are the eigenvalues of the complex tensor. The electronic permittivity is the mean of those eigenvalues in the static limit, and so needn't be the mean index squared. At 589 nm the three polarisations have indices of 1.72, 1.86 and 1.92, and coefficients 4πk/λ of 0.83, 0.92 and 0.07 per μm. The onsets that are given for single polarisations are for linear ones, which needn't be these. Where the polarisations differ much, a real film or powder can be far from their mean, depending on its grains' size and orientation.", "Sunlight (AM1.5G) offers 64.5 mA/cm² above the band gap of 0.56 eV, of which a film 500 nm thick on a mirror, with no reflection at its front, absorbs 45.3. With only the radiative loss of a perfect absorber with that gap, a film's efficiency would be 11.8%. That is as uncertain as the absorption near the edge.", "Part of the solar current comes from photon energies at which a polarisation has a negative ε₁, and a flat face would reflect over 90% of its light. Leaving those k out would lower the efficiency from 11.8 to 9.5%.", "The shift exceeds the gap that it corrects, so the strength of the absorption near the edge is uncertain. Where that absorption is strong, the index is uncertain too, even at long wavelengths. In a magnet one shift for all transitions is crude, and those within an ion's own shell, which colour many such crystals, are missing. With Pu, spin–orbit coupling could lower the edge by anything from almost nothing to about 1.2 eV, and no value from this spectrum is corrected for that. If p, d or f levels of Pu form a band edge, spin–orbit coupling mixes them, which can brighten a weak or forbidden transition, though not one that parity forbids, and can shrink the spread between polarisations. r²SCAN+rVV10 misplaces the f levels of Pu, so the transitions from or to them are unreliable.", "The remaining notes are on the crystal's structure and ground state.", "The crystal's relaxation began in space group P-31m with 9 atoms in the primitive cell, and didn't keep that symmetry.", "The ground state's moments on plutonium are the spins alone, without the orbital moments that spin–orbit coupling brings. The real moments on plutonium, and their order, may be quite different, or they may vanish.", "The magnetic order is undecided, since an order that lay near or below parallel spins in rougher runs has no final run on this structure.", "A run with spin–orbit coupling can settle in several states, so it was started both afresh and from the saved density of a run without the coupling. The start from the density gives the values with the coupling, since it ended 34 meV per Pu atom below the fresh start, which had no gap, or one under 0.05 eV. These starts can't rule out a still lower state. Each run that read the density was on the DFT code, and its time includes a repeat of the run that saved it."]}, "run_times": {"this_property": ["HSE06 single point with band energies, with its SCF unconverged, 2 runs (9 atoms, 3×3×3 k-mesh, bands at 5 k-points, spin-polarised): 81 s to 1.7 min each on 16 vCPUs (Intel Xeon).", "PBEsol+U single point, 2 runs (9 atoms, 8 k-points, spin-polarised): 20 to 48 s each on 4 vCPUs (Intel Xeon).", "PBEsol+U search for the lowest filling of the orbitals (9 atoms, 8 k-points, spin-polarised, light settings): 5.9 min on 4 vCPUs (Intel Xeon).", "HSE06 single point with band energies, 2 runs (9 atoms, 3×3×3 k-mesh, spin-polarised): 22 min (bands at 5 k-points) and 42 min (bands at 8 k-points) on 16 vCPUs.", "r²SCAN+rVV10 single point with independent-particle optics, 2 runs (9 atoms, 5×5×5 k-mesh, spin-polarised): 91 s (1 k-point for the optics, 38 empty bands) and 3.2 min (87 empty bands, k·p interpolation between the k-points) on 16 vCPUs.", "Together these used 20 vCPU-hours."]}}